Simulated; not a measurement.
{"formula": "Cs2Na3TlO4", "space_group": "P2_1/c", "property": "electric field gradients and quadrupole couplings", "method": {"name": "r²SCAN", "program": "dft", "known_error": "In our tests on 74 crystals, 83 quadrupole couplings of various elements lay typically 10% from the measured ones, and within 25% four times in five, though small ones can be far off."}, "notes": ["The gradients are for atoms at rest. Vzz is the tensor's principal value of largest size. A coupling is the size of eQVzz/h, for the isotope's tabulated quadrupole moment Q (Stone, IAEA, INDC(NDS)-0833, 2021). A site's number counts its element's sites in the structure's order.", "Spin–orbit coupling is left out, which can move the gradients at and beside Tl. In our tests it moved some heavy elements' by next to nothing, and Bi's in Bi₂Se₃ by over half.", "We haven't compared a gradient at Tl with measurement, so the known error doesn't cover it.", "The remaining notes are on the crystal's structure and ground state.", "The gap in r²SCAN is typically 20 to 30% too narrow, by our tests."], "caution": "Some of these results are doubtful; see the notes after them.", "values": {"sites": {"Cs1": {"Vzz_1e21_V_per_m2": -5.55, "asymmetry": 0.45, "isotope": "133Cs", "quadrupole_coupling_size_MHz": 0.46, "highest_NQR_line_MHz": 0.097}, "Cs2": {"Vzz_1e21_V_per_m2": -9.14, "asymmetry": 0.95, "isotope": "133Cs", "quadrupole_coupling_size_MHz": 0.758, "highest_NQR_line_MHz": 0.146}, "Na1": {"Vzz_1e21_V_per_m2": 1.64, "asymmetry": 0.36, "Vzz_axis": "at 73° to its shortest bond (to O)", "isotope": "23Na", "quadrupole_coupling_size_MHz": 4.14, "highest_NQR_line_MHz": 2.11}, "Na2": {"Vzz_1e21_V_per_m2": 1.6, "asymmetry": 0.53, "Vzz_axis": "at 75° to its shortest bond (to O)", "isotope": "23Na", "quadrupole_coupling_size_MHz": 4.04, "highest_NQR_line_MHz": 2.11}, "Na3": {"Vzz_1e21_V_per_m2": 1.55, "asymmetry": 0.89, "Vzz_axis": "at 68° to its shortest bond (to O)", "isotope": "23Na", "quadrupole_coupling_size_MHz": 3.9, "highest_NQR_line_MHz": 2.19}, "Tl": {"Vzz_1e21_V_per_m2": 13.2, "asymmetry": 0.26}, "O1": {"Vzz_1e21_V_per_m2": 8.07, "asymmetry": 0.05, "isotope": "17O", "quadrupole_coupling_size_MHz": 4.99, "highest_NQR_line_MHz": 1.5}, "O2": {"Vzz_1e21_V_per_m2": 10.7, "asymmetry": 0.17, "isotope": "17O", "quadrupole_coupling_size_MHz": 6.64, "highest_NQR_line_MHz": 1.98}, "O3": {"Vzz_1e21_V_per_m2": 11.1, "asymmetry": 0.12, "isotope": "17O", "quadrupole_coupling_size_MHz": 6.88, "highest_NQR_line_MHz": 2.06}, "O4": {"Vzz_1e21_V_per_m2": 10.2, "asymmetry": 0.09, "isotope": "17O", "quadrupole_coupling_size_MHz": 6.3, "highest_NQR_line_MHz": 1.89}}}, "structure": {"cell": {"a": 6.409, "b": 10.152, "c": 12.618, "beta": 111.15}, "sites": [["Cs", "4e", 0.216, 0.23, 0.1085], ["Cs", "4e", 0.2182, 0.002, 0.8641], ["Na", "4e", 0.1143, 0.7436, 0.198], ["Na", "4e", 0.1373, 0.0073, 0.4315], ["Na", "4e", 0.4089, 0.5254, 0.7945], ["Tl", "4e", 0.4022, 0.7199, 0.0631], ["O", "4e", 0.2357, 0.5586, 0.123], ["O", "4e", 0.2479, 0.1772, 0.3456], ["O", "4e", 0.2753, 0.5985, 0.6085], ["O", "4e", 0.2744, 0.6902, 0.8805]], "relaxed_in": "r²SCAN", "starting_structure": "a calculated one from the Materials Project"}, "ground_state": {"method": "r²SCAN", "program": "dft", "energy_above_hull_meV_per_atom": 0, "magnetic_order": "none"}, "notes_on_the_results": {"notes": ["Where the asymmetry is near 1, Vzz's sign and axis say little."]}, "run_times": {"this_property": ["r²SCAN single point with electric field gradients (40 atoms, 54 k-points): 24 s on 16 vCPUs (AMD EPYC)."]}}